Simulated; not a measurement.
{"formula": "Cu2SiSeS2", "space_group": "Imm2", "property": "Seebeck coefficient against doping and temperature", "of": {"carriers": "electrons"}, "method": {"name": "Boltzmann equation at a constant relaxation time, on HSE06's bands with spin–orbit coupling, as our own script fitted them to its levels and r²SCAN's", "program": "The DFT code and BoltzTraP2 26.3.1", "known_error": "In our tests on 16 doped crystals with gaps under 1 eV in r²SCAN, it missed 66 measured coefficients by 20 μV/K in the median, and nine in ten by under 70."}, "notes": ["BoltzTraP2 interpolated the bands from 426 k-points that symmetry leaves distinct, and misses further points near the edges by about 1 meV.", "Each mass is that of one parabolic band with as many electrons and the same conductivity or Seebeck coefficient.", "While one sign of carrier conducts, the coefficient depends on how the relaxation time changes with energy, and not on its length. The second set of values has scattering in proportion to the density of states, which in doped crystals missed measurements by more, nearly always falling short, and sometimes had the wrong sign.", "The highest power factor is sought among the dopings of 10¹⁷ to 10²¹ per cm³ that give the coefficient the carriers' own sign, and leave the Fermi level within 0.5 eV of the gap.", "Doping only moves the Fermi level in the static crystal's bands, which is crude at 10²¹ per cm³. Phonon drag and polarons are left out, and whether the crystal can be so doped or so heated isn't calculated.", "The remaining notes are on the crystal's structure and ground state.", "r²SCAN puts Cu's and Ag's filled d levels too high, so such a compound's gap is typically 0.6 to 1.1 eV too narrow, and can close."], "caution": "Some of these results are doubtful; see the notes after them.", "values": {"net_doping_per_cm3": [1e+18, 1e+19, 1e+20, 1e+21], "seebeck_coefficient_microvolt_per_K": {"300 K": [-494, -300, -131, -31], "600 K": [-594, -397, -209, -61], "900 K": [-643, -449, -255, -86]}, "seebeck_coefficient_with_scattering_by_density_of_states_microvolt_per_K": {"300 K": [-425, -234, -87, -16], "600 K": [-532, -336, -158, -43], "900 K": [-592, -397, -209, -74]}, "seebeck_coefficient_by_axis_microvolt_per_K": {"a": {"300 K": [-499, -305, -135, -33], "600 K": [-599, -402, -213, -65], "900 K": [-650, -454, -261, -91]}, "b": {"300 K": [-476, -281, -110, -7], "600 K": [-559, -361, -171, -14], "900 K": [-599, -401, -206, -24]}, "c": {"300 K": [-470, -277, -126, -19], "600 K": [-587, -391, -209, -34], "900 K": [-622, -439, -245, -45]}}, "conductivity_over_relaxation_time_1e18_per_ohm_m_s": {"300 K": [0.078, 0.77, 7.4, 65], "600 K": [0.074, 0.73, 7.2, 64], "900 K": [0.071, 0.7, 6.9, 62]}, "conductivity_over_relaxation_time_by_axis_1e18_per_ohm_m_s": {"a": {"300 K": [0.19, 1.9, 18, 170], "600 K": [0.18, 1.8, 18, 170], "900 K": [0.18, 1.8, 18, 170]}, "b": {"300 K": [0.031, 0.31, 2.6, 10], "600 K": [0.024, 0.24, 2.1, 9.3], "900 K": [0.019, 0.19, 1.7, 8.4]}, "c": {"300 K": [0.015, 0.15, 1.2, 12], "600 K": [0.013, 0.13, 1.2, 10], "900 K": [0.012, 0.12, 1.2, 9.1]}}, "undoped_seebeck_coefficient_microvolt_per_K": {"600 K": -416, "900 K": -326}, "undoped_seebeck_coefficient_with_scattering_by_density_of_states_microvolt_per_K": {"600 K": -704, "900 K": -473}, "undoped_seebeck_coefficient_by_axis_microvolt_per_K": {"a": {"600 K": -483, "900 K": -393}, "b": {"600 K": -1126, "900 K": -730}, "c": {"600 K": 459, "900 K": 338}}, "undoped_conductivity_over_relaxation_time_1e18_per_ohm_m_s": {"600 K": 6.2e-05, "900 K": 0.0064}, "undoped_conductivity_over_relaxation_time_by_axis_1e18_per_ohm_m_s": {"a": {"600 K": 0.00015, "900 K": 0.016}, "b": {"600 K": 1.4e-05, "900 K": 0.0013}, "c": {"600 K": 2.3e-05, "900 K": 0.0023}}, "undoped_carriers_of_each_sign_per_cm3": {"600 K": 580000000000000.0, "900 K": 6.3e+16}, "fermi_level_above_the_conduction_band_bottom_eV": {"300 K": [-0.08, -0.02, 0.07, 0.31], "600 K": [-0.22, -0.1, 0.04, 0.31], "900 K": [-0.38, -0.2, -0.01, 0.3]}, "conductivity_mass_in_electron_masses": {"300 K": [0.36, 0.37, 0.38, 0.43], "600 K": [0.38, 0.38, 0.39, 0.44], "900 K": [0.4, 0.4, 0.41, 0.45]}, "seebeck_mass_in_electron_masses": {"300 K": [1.0, 1.0, 1.1, 1.0], "600 K": [1.1, 1.1, 1.1, 1.0], "900 K": [1.1, 1.1, 1.1, 1.0]}, "highest_power_factor_over_relaxation_time_1e10_W_per_m_K2_s": {"300 K": 13, "600 K": 36, "900 K": 58}, "doping_at_that_power_factor_per_cm3": {"300 K": 1e+20, "600 K": 3e+20, "900 K": 4e+20}, "seebeck_coefficient_at_that_power_factor_microvolt_per_K": {"300 K": -114, "600 K": -140, "900 K": -154}, "gap_of_these_bands_eV": 1.26}, "structure": {"cell": {"a": 3.745, "b": 11.056, "c": 5.371}, "sites": [["Cu", "4d", 0, 0.3252, 0], ["Si", "2a", 0, 0, 0.0602], ["Se", "2b", 0, 0.5, 0.2856], ["S", "4d", 0, 0.1631, 0.2632]], "relaxed_in": "r²SCAN", "starting_structure": "a calculated one, made by putting other elements into a structure from the Materials Project or the Crystallography Open Database and relaxing it with the learned potential PET-OMat"}, "ground_state": {"method": "r²SCAN", "program": "dft", "energy_above_hull_meV_per_atom": 5, "magnetic_order": "none"}, "notes_on_the_results": {"notes": ["The bands are r²SCAN's, corrected by a fit to HSE06's own levels at 61 k-points. Near the edges the fit misses a point that is left out of it by about 2 meV, on average.", "The bands have a gap of 1.26 eV, against a gap of 0.50 eV in r²SCAN with spin–orbit coupling.", "Within 0.3 eV of their bottom, the conduction bands have minima at a point near k = (0, 1, 0.22) (2 valleys) and at Γ (one valley, 0.10 eV higher). Here k is in the reciprocal axes of the conventional cell. Valleys with a barrier of under 15 meV between them count as one.", "The undoped values hang on the gap, and the coefficient above all on the assumption that electrons and holes have the same relaxation time. At 600 and 900 K they hold only for a perfect crystal, since a real one's defects can outnumber so few carriers. At 600 K the coefficient can be tens of μV/K off, since the sums count no state over 18 kT from the Fermi level. At 300 K the gap is too wide for the sums to give them.", "The values without an axis are for grains of all orientations side by side. It can conduct under 5% as well along b as it does at best, so the coefficient there is of little use, and a few carriers of the other sign can set it."]}, "run_times": {"this_property": ["r²SCAN+SOC single point with band energies, 4 runs (6 atoms, 160 k-points): from 14 s (bands at 65 k-points) to 23 s (bands at 187 k-points) on 16 vCPUs (AMD EPYC), summing to 66 s.", "r²SCAN+SOC single point with band energies, 4 runs (6 atoms, 160 k-points): from 21 s (bands at 8 k-points) to 26 s (bands at 20 k-points) on 4 vCPUs (AMD EPYC), summing to 97 s.", "Gaussian-process model of a hybrid's correction to the bands, 3 runs: 2 s each on 4 vCPUs (AMD EPYC), summing to 6 s.", "HSE06+SOC single point with band energies, 2 runs (6 atoms, 48 k-points, light settings): 95 s (bands at 26 k-points) and 1.8 min (bands at 20 k-points) on 16 vCPUs.", "BoltzTraP2, band interpolation and Boltzmann transport (6 atoms, 8 bands, 426 irreducible k-points): 20 s on 4 vCPUs (AMD EPYC).", "BoltzTraP2, band interpolation and search for valleys (6 atoms, 8 bands, 426 irreducible k-points): 18 s on 4 vCPUs (AMD EPYC).", "Together these used 82 vCPU-minutes."]}}